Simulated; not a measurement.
{"formula": "CaCu3Pt4O12", "space_group": "Im-3", "property": "refractive index and optical absorption", "method": {"name": "r²SCAN by independent particles, moved to HSE06's gap, without excitons, local fields, phonons or spin–orbit coupling", "program": "dft", "known_error": "We have no test on magnets, and in our tests on 54 other crystals with direct gaps over 1.2 eV, it missed the refractive index measured below the gap by 3% on average."}, "notes": ["The onsets share the error of HSE06's gap. In our tests on nine magnetic oxides of copper, HSE06's gap was always wider than the measured one, by 1.4 eV on average.", "The remaining notes are on the crystal's structure and ground state.", "The measured crystal that matches it was made under high pressure, and may be only metastable at normal pressure.", "r²SCAN binds monovalent Cu in oxides too weakly against divalent Cu and the metal, by about 0.1 eV for each Cu atom in our test against measurement. So it makes Cu₂O unstable against CuO and Cu, though the real one is stable.", "A non-collinear magnetic order, of which none was calculated, may be lower.", "r²SCAN can choose the wrong magnetic order, or give one to a crystal that really has none."], "caution": "Some of these results are doubtful; see the notes after them.", "structure": {"cell": {"a": 7.503}, "sites": [["Ca", "2a", 0, 0, 0], ["Cu", "6b", 0, 0.5, 0.5], ["Pt", "8c", 0.25, 0.25, 0.25], ["O", "24g", 0, 0.1687, 0.3062]], "relaxed_in": "r²SCAN", "starting_structure": "a measured one from the Crystallography Open Database"}, "values": {"refractive_index_at_long_wavelengths": 2.95, "electronic_permittivity": 8.68, "refractive_index_at_589_nm": 3.51, "abbe_number": null, "onset_of_direct_absorption_at_1_per_μm_eV": 2.22, "onset_above_band_gap_eV": 0.21, "onset_of_direct_absorption_at_10_per_μm_eV": 2.42, "direct_absorption_at_589_nm_per_μm": 0.18, "efficiency_of_an_ideal_solar_cell_0.5_μm_thick_by_direct_absorption_percent": 17.1}, "ground_state": {"method": "r²SCAN", "program": "dft", "energy_above_hull_meV_per_atom": 38, "magnetic_order": "antiferromagnetic"}, "notes_on_the_results": {"notes": ["Every transition is moved up by 1.27 eV, which makes the least direct gap 2.01 eV, as in HSE06. That is also its band gap.", "The transition across r²SCAN's least direct gap is forbidden or nearly so: its Kane energy 2|p|²/m is under 0.01 eV. The first transition at that point whose mean Kane energy is 1 eV or more lies 2.05 eV higher.", "The polarisations' onsets lie close together: their spread, from where one reaches 1 per μm to where all do, is 0.07 eV.", "Up to 9 eV, the mean ε₂, smoothed, has peaks of 9.0 at 2.7 eV and 12 at 4.2 eV.", "Light of 589 nm lies above the direct gap, so the index there is the real part of a complex one, which we haven't tested and which can change fast with the wavelength. The mean index rises by 0.6709 from 656 to 486 nm, for an Abbe number of 3.8, which doesn't count, since the crystal absorbs at or near those wavelengths.", "Sunlight (AM1.5G) offers 14.4 mA/cm² above the band gap of 2.01 eV, of which a film 500 nm thick on a mirror, with no reflection at its front, absorbs 10.9. With only the radiative loss of a perfect absorber with that gap, a film's efficiency would be 17.1%. That is as uncertain as the absorption near the edge.", "The shift exceeds the gap that it corrects, so the strength of the absorption near the edge is uncertain. Where that absorption is strong, the index is uncertain too, even at long wavelengths. In a magnet one shift for all transitions is crude, and those within an ion's own shell, which colour many such crystals, are missing. Its magnetic order, with its orbitals, has less symmetry than the given structure, and so adds to any difference between polarisations. Domains, or warmth, would average that part out. If p, d or f levels of Pt form a band edge, spin–orbit coupling mixes them, which can brighten a weak or forbidden transition, though not one that parity forbids.", "The order of its spins splits polarisations that the given structure makes alike, so the spread of the onsets is unsure, and the birefringence may owe something to that order.", "The remaining notes are on the crystal's structure and ground state.", "Without a U, the gap in r²SCAN of a compound with moments on an open d shell can be several times too narrow."]}, "run_times": {"this_property": ["HSE06 single point with band energies (40 atoms, 18 k-points, bands at 2 k-points, spin-polarised): 2.1 min on 32 vCPUs (AMD EPYC).", "r²SCAN single point with independent-particle optics, 2 runs (40 atoms, 108 k-points, spin-polarised): 2.0 min (1 k-point for the optics, 99 empty bands) and 67 min (150 empty bands) on 16 vCPUs.", "Together these used 19 vCPU-hours."]}}